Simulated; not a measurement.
{"formula": "Ba2Pd6InB", "space_group": "R-3m", "property": "orbital make-up of the electronic states", "method": {"name": "r²SCAN, with Löwdin's projections of the states", "program": "our DFT code", "known_error": "In our tests on 61 crystals, our DFT code and VASP agreed within 0.05 eV on a centre and 1 point on a share nine times in ten, but another choice of orbitals often changes a share by 10 to 60% of itself, and typically moves a centre by 0.1 eV, or by 0.3 for an early metal's d and 0.7 for a metal's p."}, "notes": ["Our DFT code projects the states on free atoms' orbitals, made orthogonal by Löwdin's method, and our own script averages over energy, so counts and shares are approximate.", "A shell's centre is the mean energy of the middle 80% of its filled states, over all its element's atoms, and its marks are the means around their 10% and 90% points. Its count includes its share of the bonds, so a formally empty shell has one too.", "Energies are from the Fermi level, and states are counted down to −12 eV, or −17 for Ba 5p, In 5s, In 5p and B 2p. A shell may have gaps between its marks, so its centre is a mean and needn't be a level. Weight in a distant band can pull a mark far out, and the centre too.", "Densities of states are of both spins, and are converged to about 5%, except beside narrow peaks and in dips. Those at the Fermi level are averaged over about 0.1 eV, so beside a steep edge they take in its tail.", "The rest of the states lies in shells that aren't named, such as most elements' outer s, or in no orbital, as between the atoms. Most metals' empty p shells aren't projected on, so their neighbours' counts and shares take in part of that weight.", "The empty d shell of Ba is projected on for the shares, and not for the counts.", "The d shell of Ba is wide enough to take in part of the neighbours' states, so its weight at the Fermi level can be too high.", "These states are calculated without spin–orbit coupling, which would split Ba 5p and In 5p."], "structure": {"cell": {"a": 6.013, "c": 19.713}, "sites": [["Ba", "6c", 0, 0, 0.274], ["Pd", "18h", 0.1577, 0.8423, 0.1116], ["In", "3a", 0, 0, 0], ["B", "3b", 0, 0, 0.5]], "relaxed_in": "r²SCAN", "starting_structure": "a calculated one from the Alexandria database"}, "values": {"filled_shells": {"Ba 5p": {"electrons_per_atom": 5.9, "centre_eV": -13.5, "lower_mark_eV": -13.7, "upper_mark_eV": -12.6}, "Pd 4d": {"electrons_per_atom": 9.4, "centre_eV": -2.93, "lower_mark_eV": -4.6, "upper_mark_eV": -1.7}, "In 5s": {"electrons_per_atom": 1.4, "centre_eV": -6.05, "lower_mark_eV": -7.0, "upper_mark_eV": -2.3}, "In 5p": {"electrons_per_atom": 2.3, "centre_eV": -2.51, "lower_mark_eV": -6.2, "upper_mark_eV": -0.6}, "B 2p": {"electrons_per_atom": 2.5, "centre_eV": -4.17, "lower_mark_eV": -5.8, "upper_mark_eV": -0.4}}, "states_at_the_fermi_level_per_eV_per_atom": 0.41, "mean_states_per_eV_per_atom_in_ranges_from_the_fermi_level": {"−1.5 to 0 eV": 0.37, "−0.3 to 0 eV": 0.37, "0 to 0.3 eV": 0.4, "0 to 1.5 eV": 0.42}, "shares_at_the_fermi_level_percent": {"Pd 4d": 25, "B 2p": 18, "Ba 5d": 17, "In 5p": 13, "In 5s": 1, "the rest": 25}, "states_at_the_fermi_level_per_eV_per_atom_of_its_element": {"Ba 5d": 0.35, "Pd 4d": 0.17, "In 5s": 0.054, "In 5p": 0.52, "B 2p": 0.75}}, "ground_state": {"method": "r²SCAN", "program": "our DFT code", "energy_above_hull_meV_per_atom": 39, "magnetic_order": "none"}, "notes_on_the_results": {"notes": ["Within 1.5 eV of the Fermi level the density of states, per eV and atom and averaged over about 0.1 eV, is highest (1.05) at the lower end of that range. Within 1.5 eV of the Fermi level it is lowest (0.10) at −0.90 eV."]}, "run_times": {"this_property": ["Our DFT code, r²SCAN single point with density of states, 2 runs (10 atoms, 7×7×7 k-mesh, 13×13×13 k-mesh for the density of states): 21 to 29 s each on 16 vCPUs (AMD EPYC).", "Of these, the runs added for the analysis of the shells (methods run: r²SCAN) used 5.6 vCPU-minutes.", "Of these, the runs added for the analysis of the Fermi level (methods run: r²SCAN) used 7.7 vCPU-minutes.", "A calculation may also rest on runs that weren't added for it."]}}